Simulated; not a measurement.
{"formula": "CaSc2Pd2", "space_group": "P4/mbm", "property": "optical response and colour of a metal", "method": {"name": "r²SCAN", "program": "dft", "known_error": "In our tests on 21 metals, its reflectance near 633 nm missed the measured one by 4 percentage points in the median, but by 19 to 28 in copper, TiN and AuAl₂, and in an earlier test by 38 in VN."}, "notes": ["The spectrum is that of independent particles, without local fields or spin–orbit coupling. The free electrons' damping isn't calculated, but taken as 0.1 eV. The transitions between bands are smeared by 0.1 eV, and their lifetimes, which would smooth peaks and dips, are left out.", "A reflectance is a flat surface's at normal incidence, and the colour is that of its mirror reflection in daylight. They and ε are means over polarisations. The film is free-standing and has that mean ε, and the sunlight is AM1.5G. The sphere is far smaller than the wavelength, and a value for a range is a mean over photon energy. The dip is the lowest clear local minimum from 390 to 750 nm, and its place is only rough.", "The lowest plasmon is taken as the first energy at which ε₁ rises through zero with an ε₂ under 2, or under 5 if that zero is sharp. The strongest peak of energy loss can lie far higher. Over 8 eV ε₁ often grazes zero, so the plasmon can be many eV wide, and another zero could have counted. Its energy hasn't been tested against measurement."], "structure": {"cell": {"a": 7.868, "c": 3.422}, "sites": [["Ca", "2a", 0, 0, 0], ["Sc", "4h", 0.1459, 0.6459, 0.5], ["Pd", "4g", 0.3609, 0.8609, 0]], "relaxed_in": "r²SCAN", "starting_structure": "a calculated one from the Alexandria database"}, "values": {"unscreened_plasma_energy_of_free_electrons_eV": 3.29, "polarisation_of_plasmon_and_onset": "none, as they are those of the mean ε", "lowest_plasmon_eV": 10.1, "interband_onset_eV": null, "reflectance_percent": {"450 nm": 39, "550 nm": 45, "633 nm": 53, "650 nm": 55}, "permittivity_at_633_nm": {"ε1": -4.6, "ε2": 10}, "dip_in_reflectance": {"wavelength_nm": 410, "reflectance_percent": 33}, "interband_ε2": {"0.5 eV": 98, "0.75 eV": 33, "1 eV": 25, "1.25 eV": 20, "1.5 eV": 17, "2 eV": 9.9, "3 eV": 7.3, "5 eV": 8.7}, "plasmonic_quality_−ε1/ε2_at_633_nm": 0.44, "colour_CIELAB": {"L*": 73, "a*": 3, "b*": 8, "C*": 9}, "sunlight_absorbed_by_an_opaque_piece_percent": 43, "daylight_through_a_10_nm_film_percent": 43, "width_of_hyperbolic_range_eV": 0.0, "absorption_of_a_small_sphere_in_water_um2_per_um3": {"400 to 700 nm": 26, "700 to 1350 nm": 7.4}, "mean_interband_ε2_from_800_to_2500_nm": 31}, "ground_state": {"method": "r²SCAN", "program": "dft", "energy_above_hull_meV_per_atom": 100, "magnetic_order": "none"}, "notes_on_the_results": {"notes": ["The mean ε₁ first rises through zero at 2.63 eV, but with an ε₂ of 7.9 that is too damped to count as a plasmon. The lowest zero that is sharp, or has little loss, is the plasmon at 10.10 eV.", "Up to 8 eV, the mean ε₂ of the transitions between bands has a local peak of 10 at 4.5 eV. It is already over 1 at 0.3 eV, the lowest energy that is looked at, so no onset is given. A clear window, in which it stays under 1 just above the plasmon, is looked for only where the plasmon lies under 5 eV.", "At 633 nm, by axis, ε is −3.0 + 9.3i across c and −7.6 + 13i along c. Depending on the polarisation, it reflects 49% across c and 61% along c, a contrast of 12 points.", "The absorption of a small sphere of it in water has no strong, clear peak between 0.5 and 5 eV, but rises to 62 μm² per μm³ by 5 eV. The sphere's plasmon needs ε₁ near −3.5 and a small ε₂.", "From 2.21 eV to 2.96 eV, ε₁ is negative for one polarisation and positive for another, and that is the widest of several such stretches. But to count as hyperbolic it has to be larger in size than ε₂ in both, and no such range is 0.05 eV wide. Within that stretch it comes nearest at 2.72 eV, where ε is 1.8 + 8.6i across c and −2.7 + 6.2i along c."]}, "run_times": {"this_property": ["r²SCAN single point with independent-particle optics (10 atoms, 288 k-points, 144-point k-mesh for the optics, 181 bands, k·p interpolation between the k-points): 87 s on 4 vCPUs (AMD EPYC)."]}}